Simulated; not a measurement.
{"formula": "LiPaPt2P2", "space_group": "P-3m1", "property": "relaxed structure and formation energy", "method": {"name": "r²SCAN", "program": "dft", "known_error": "On compounds of Pa to Cm in our tests, with or without rVV10, it missed over 50 measured formation enthalpies by 0.07 to 0.08 eV per atom and 147 volumes by 2.2% on average. Its competing phases and elements may have used any of our builds. Put on one zero, their energies agreed within 0.13 meV per atom in nine of ten, but about one magnetic run in fifty ended in another state."}, "notes": ["A learned potential took the relaxation's first steps, and DFT finished it. No distortion of lower symmetry was looked for, except any that an order of spins or orbitals brings, so the crystal may be unstable against one.", "The values with spin–orbit coupling rest on a further run, with no atom moved. All the others leave it out. With Pa to Cm we haven't tested the coupling's effect on the formation energy against measurement, and it can differ much between functionals and between programs.", "The hull is built from a list of measured and predicted phases of these elements, in the same method. Most of those were relaxed by a learned potential and then loosely by DFT, which in a few left the potential's cell as it was.", "In our tests the cohesive energies of 22 transition metals missed by 0.4 eV per atom on average, and a compound carries its elements' errors in proportion.", "In our tests the cohesive energies of Th to Cm missed by up to 1 eV per atom.", "The states at the Fermi level are averaged over about 0.1 eV.", "Our list of phases has no other structure of this formula, so none was compared.", "Few compounds of Pa have been made, so a missing competing phase is likelier than usual.", "Protactinium has no stable isotope, so this crystal is radioactive.", "DFT can miss strong correlation in the 5f bands of protactinium, so the real states at the Fermi level may be quite different."], "values": {"formation_energy_eV_per_atom": -1.019, "energy_above_hull_meV_per_atom": 29, "cohesive_energy_eV_per_atom": 5.37, "band_gap_eV": 0.0, "states_at_fermi_level_per_eV_per_atom": 0.33, "unenhanced_sommerfeld_coefficient_mJ_per_K2_per_mol_of_atoms": 0.78, "density_g_per_cm3": 11.24, "volume_Å3_per_atom": 16.99, "magnetic_order": "none", "formation_energy_with_spin_orbit_eV_per_atom": -1.014, "band_gap_with_spin_orbit_eV": 0.0, "states_at_fermi_level_with_spin_orbit_per_eV_per_atom": 0.37, "dimensions_of_bonding": 3, "is_polar": false, "nearest_neighbours_Å": {"Pt–P": 2.37, "Li–Pt": 2.84, "Pa–P": 2.98}, "neighbours": {"Li": "6 Pt at 2.84 Å and 6 P at 2.91 Å [LiP₆ octahedron]", "Pa": "6 P at 2.98 Å and 6 Pt at 3.06 Å [PaP₆ octahedron]", "Pt": "4 P (3 at 2.37 and 1 at 3.25 Å), 3 Li at 2.84 Å and 3 Pa at 3.06 Å [PtP₃ trigonal plane; 1 more P at 3.73 Å]", "P": "4 Pt (3 at 2.37 and 1 at 3.25 Å), 3 Li at 2.91 Å and 3 Pa at 2.98 Å"}, "shortest_distances_of_other_pairs_Å": {"Li–Pa": 3.49, "Pt–Pt": 3.92}, "lowest_mixture_of_other_formulas": [{"formula": "Li2PtP2", "space_group": "P2_1/c", "share_of_atoms": 0.417, "formation_energy_eV_per_atom": -0.861, "structure_is_from": "our own calculations"}, {"formula": "PaPtP", "space_group": "Cmcm", "share_of_atoms": 0.4, "formation_energy_eV_per_atom": -1.26, "structure_is_from": "our own calculations"}, {"formula": "PaPt3", "space_group": "P6_3/mmc", "share_of_atoms": 0.133, "formation_energy_eV_per_atom": -1.091, "structure_is_from": "the Materials Project"}, {"formula": "PtP2", "space_group": "Pa-3", "share_of_atoms": 0.05, "formation_energy_eV_per_atom": -0.794, "structure_is_from": "the Materials Project"}], "energy_above_that_mixture_meV_per_atom": 29}, "structure": {"cell": {"a": 4.106, "c": 6.981}, "sites": [["Li", "1a", 0, 0, 0], ["Pa", "1b", 0, 0, 0.5], ["Pt", "2d", "1/3", "2/3", 0.2233], ["P", "2d", "1/3", "2/3", 0.7575]], "relaxed_in": "r²SCAN", "before_relaxation": {"source": "a calculated one from the Alexandria database", "space_group": "P-3m1", "cell": {"a": 4.124, "c": 6.867}, "sites": [["Li", "1a", 0, 0, 0], ["Pa", "1b", 0, 0, 0.5], ["Pt", "2d", "1/3", "2/3", 0.2134], ["P", "2d", "1/3", "2/3", 0.7567]]}}, "notes_on_the_results": {"notes": ["Through its 6 P, Li shares faces with 2 Pa and 6 Pt, edges with 6 Li, and corners with 12 Pa and 6 Pt. Through its 6 P, Pa shares faces with 2 Li, edges with 6 Pa and 6 Pt, and corners with 12 Li and 12 Pt. Through its 4 P, Pt shares faces with 3 Li, edges with 3 Pa and 3 Pt, and corners with 3 Li, 6 Pa and 6 Pt (Pt–P–Pt 120°).", "The formation energy is relative to bcc Li, tetragonal Pa, fcc Pt and black P (measured enthalpies usually start from red P or else from white P, which lies higher).", "The relaxed crystal is itself among the listed phases, one from Alexandria.", "No lower state came from starting with parallel or opposed spins."]}, "run_times": {"relaxation_and_ground_state": ["The learned potential PET-MAD, first guess at the structure, which DFT may not use (6 atoms): 12 s on 4 vCPUs (AMD EPYC).", "r²SCAN single point, 10 runs: from 7 s (6 atoms, 375 k-points, light settings) to 24 s (12 atoms, 225 k-points, spin-polarised, light settings) on 4 vCPUs (Intel Xeon), summing to 1.9 min.", "r²SCAN single point, 2 runs (12 atoms, spin-polarised, light settings): 17 s (250 k-points) and 20 s (288 k-points) on 16 vCPUs (Intel Xeon).", "r²SCAN relaxation (6 atoms, 450 k-points, 6 steps): 19 s on 4 vCPUs (Intel Xeon).", "r²SCAN single point with band energies (6 atoms, 450 k-points, bands at 258 k-points): 30 s on 4 vCPUs (Intel Xeon).", "r²SCAN single point with density of states (6 atoms, 240 k-points, 1,920-point k-mesh for the density of states): 19 s on 4 vCPUs (Intel Xeon).", "r²SCAN+SOC single point with density of states (6 atoms, 240 k-points, 1,920-point k-mesh for the density of states): 15 s on 16 vCPUs (Intel Xeon).", "Together these used 27 vCPU-minutes."]}}